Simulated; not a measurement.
{"formula": "HfNi4Rh", "space_group": "F-43m", "property": "magnetic ground state among collinear orders", "method": {"name": "r²SCAN", "program": "dft", "known_error": "On metals of V to Ni other than oxides and halides in our tests, it told rightly whether a magnet has a net moment or is an antiferromagnet in 82 of 96, made strong magnets' net moments 14% too large on average, and gave moments to 13 of 22 that have no magnetic order. Its competing phases and elements may have used any of our builds. Put on one zero, their energies agreed within 0.13 meV per atom in nine of ten, but about one magnetic run in fifty ended in another state."}, "notes": ["The moments are spins alone, and a site's is that within a sphere whose radius is about 0.4 of its atom's shortest bond.", "The values with spin–orbit coupling rest on a further run, with no atom moved and the spins started along c. All the others leave it out.", "Moments that are too large can reverse the polarisation's sign, as they do in iron.", "In our tests r²SCAN made most magnetic metals' net moments too large, a few by over half. A weak moment can be several times too large, and even a large one may not be real.", "The magnetic orders were compared without spin–orbit coupling, which is strong on Rh, and can change which is lowest."], "caution": "Some of these results are doubtful; see the notes after them.", "structure": {"cell": {"a": 6.685}, "sites": [["Hf", "4a", 0, 0, 0], ["Ni", "16e", 0.6236, 0.6236, 0.6236], ["Rh", "4c", 0.25, 0.25, 0.25]], "relaxed_in": "r²SCAN", "starting_structure": "a calculated one from the Alexandria database"}, "values": {"magnetic_order": "ferromagnetic", "kind_of_order_is_decided_in_this_method": true, "net_moment_μB_per_formula_unit": 1.87, "magnetisation_T": 0.29, "site_moments_μB": {"Hf": -0.13, "Ni": 0.47, "Rh": 0.45}, "spin_polarisation_at_fermi_level_percent": -51, "with_spin_orbit": {"sizes_of_spin_moments_μB": {"Ni": 0.43, "Rh": 0.41}, "net_spin_moment_μB_per_formula_unit": 1.68}, "without_it_on_the_same_k_points": {"sizes_of_spin_moments_μB": {"Ni": 0.44, "Rh": 0.44}, "net_spin_moment_μB_per_formula_unit": 1.73}, "list_of_orders": [{"order": "parallel spins", "energy_meV_per_magnetic_atom": 0}, {"order": "spins opposed in half of the Ni–Ni pairs at 2.39 Å (0.3 μB on Ni and 0.2 μB on Rh)", "energy_meV_per_magnetic_atom": 16.7}, {"order": "spins opposed in 2/3 of the Ni–Ni pairs at 2.39 Å (0.3 μB on Ni and no moment on Rh)", "energy_meV_per_magnetic_atom": 17.3}, {"order": "no moments", "energy_meV_per_magnetic_atom": 20}]}, "ground_state": {"method": "r²SCAN", "program": "dft", "energy_above_hull_meV_per_atom": 11}, "notes_on_the_results": {"notes": ["By their coarse meshes of k-points, the list's energies can be several meV off.", "The polarisation is averaged over about 0.1 eV, and is negative since it favours the minority spin.", "DFT often gives a metal weak moments that the real one lacks, so this one's may not be real.", "This is the lowest state found from 11 collinear starts. The list's distances and energies, per Ni or Rh atom, are from rougher runs with fewer k-points, on the structure relaxed from parallel spins. With the two compared states relaxed and with the full k-points, the best other state lies 16.1 meV per Ni or Rh atom higher."]}}